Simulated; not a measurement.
{"property": "capture of carriers at a defect's level", "host": "bixbyite In₂O₃", "formula": "In2O3", "space_group": "Ia-3", "defect": "Zn on a site of In next to Zn on a site of In", "symbol": "Zn_In–Zn_In", "level": "(+2/+1)", "lies_on": "site 2 of In's 2 kinds (6 O at a mean 2.19 Å in the crystal) and site 2 of In's 2 kinds (6 O at a mean 2.19 Å in the crystal)", "series": ["Capture at the levels of Zn_In–Zn_In in bixbyite In₂O₃", "Capture at the (+2/+1) level of Zn_In in bixbyite In₂O₃, alone and with a neighbouring defect"], "method": "Every value is calculated by DFT, and not measured, in our plane-wave PAW DFT code. Each is under its method's name: the screened hybrid HSE06; DD-r²SCAN, which is r²SCAN with a share of 1/ε∞ = 0.232 of unscreened exact exchange; the middle-range hybrid HISS; or plain r²SCAN, whose gap is too narrow. The cell has 160 sites, on r²SCAN's lattice, with one mean-value k-point and smooth cutoffs centred on 510 eV (HSE06 and HISS) and 540 eV (DD-r²SCAN and r²SCAN). Each charge's start came from a search of many sites, shapes and spins in r²SCAN and HSE06, on an earlier build. HSE06 relaxed those starts. To find two states that a downhill path joins, one charge's structure is then given the other charge and relaxed. Each method relaxed both states at those spins, and followed each along the line through the minima, with closed shells kept unpolarised. Lower electronic states were searched for at both minima's structures, and not at the other points. The points take a looser SCF tolerance than the default, which moved a test's energy by under 0.2 meV. Where the carrier leaves its orbital on the defect, the difference of the two curves is extended as a straight line. Levels have Kumagai and Oba's correction (Phys. Rev. B 89, 195205), and count from that method's own band edges. The ions beyond the cell are added, as a second vibration that a point charge displaces, to the relaxation energies, Huang–Rhys factors, light, barriers and cross-sections. Cross-sections follow Alkauskas, Yan and Van de Walle (Phys. Rev. B 90, 075202), on each method's anharmonic curves. All take HSE06's electron–phonon coupling with the bands within 26 meV of the edge, uncorrected for the cell's charge, and a point charge's Sommerfeld factor at HSE06's harmonic mean mass. That analysis is by our own code. There is no spin–orbit coupling, dispersion term, vibrational entropy or narrowing of the gap by vibrations.", "lab_check": {"result": "This kind missed most of the marks that were set before it was compared with measurements. Only its levels passed. The figures are HSE06's, mostly for Si, Ge and GaN, and no gate oxide or silicon nitride was checked.", "levels": "Passed in HSE06 and DD-r²SCAN, and missed in the other two. 55 of 57 were found, and missed by 0.13 eV on average (10% of the gap), and by up to 0.67. DD-r²SCAN's missed by 0.13, HISS's by 0.18 and r²SCAN's by 0.28. Differences within a host missed by 0.14 eV, which is 90% of their mean size, though those over 0.2 eV had the right sign in 93% of pairs. The only three in oxides (Ga₂O₃ and ZnO) were all about 0.4 eV too shallow (34 to 71% of their depth). HSE06's gaps of GaN and AlN are 8% too narrow, and the other hybrids' 5 to 16% too wide. Oxides' gaps may be further off.", "relaxation_energies": "Missed. 20 were too large by 0.17 eV on average (53% of the measured mean), as an offset and not a factor, and the other hybrids' were larger still. In GaN about 0.07 eV of that comes from how the measured ones are defined. Changes within a host were good to 28%, and those over 0.1 eV had the right sign in 96% of pairs. Ten phonon energies were 37% too low, largely as they leave out the ions beyond the cell.", "light": "Missed. All 16 energies were too low, by 0.45 eV on average (17%; DD-r²SCAN's missed by 12% and HISS's by 11%) and by up to 1.3 in ZnO, though changes over 0.2 eV within a host all had the right sign. Ten widths in GaN were within 11% on average, but their order was unreliable.", "cross_sections": "Missed badly. 30 of 44 got a value. The 16 that release under three times their relaxation energy were off by a median factor of 10, and by up to 10⁵. The other 14 were off by a median factor of about 6,000, and by up to 10¹⁰ or more, nearly all too low, as were all 7 at attractive centres.", "barriers": "Missed. The cross-sections' own had a value for only 11, which missed by 0.02 eV on average, or as much as their size. Of the 16 classical barriers on the curves, 8 were under 0.1 eV, and the rest were 0.12 to 2.3 eV. So a high barrier or a small cross-section here doesn't show that the real capture is slow."}, "known_error": "A random sample, of 69 levels of 25 defects, was repeated in HSE06 in a cell about twice as large, at one k-point. In gaps over 2 eV the levels moved by 0.3% of the gap on average, the relaxation energies by 1.5% of their mean and the barriers by 5% of theirs. In narrower gaps those were 1.3%, 7% and 27%, the last mostly in a few cases. Cross-sections typically moved under twofold, but at worst by over 10⁵ (in Ge). By the later, fuller set of those repeats, about one in nine distances between the minima, and one in seven Huang–Rhys factors, moved by 10% or more. Searching 26 crossings in all coordinates changed their barriers by about 20% of their mean, and lowered 5 by over 0.1 eV. In a small cell, VASP's HSE06 repeated 172 sums of the two relaxation energies to 0.3% of their mean in the wider gaps, and to 0.5% in the narrower. In one more it ended in another electronic state, and was 55% higher. A barrier that rests on an extended curve is rough. Searching 61 defects again, with three times the random moves, found a lower state at 7 of their 183 stable charges (4%).", "definitions": "Q is the mass-weighted distance along the straight line from the higher charge's minimum (x = 0) to the lower's (x = 1). A charge's relaxation energy is its energy at the other's structure above its own minimum. Its phonon energy is from the cell's curvature along Q about that minimum, and its Huang–Rhys factor counts the phonons in its relaxation. A barrier on the curves is the least classical energy at which the two states meet, with the carrier at its band's edge. Tunnelling or a crossing off the line can make a real activation energy far lower, and a repulsive centre's field adds to it. Marcus's is (released − λ)²/4λ, for the mean relaxation energy λ, where the two are within twofold. A capture is inverted if it releases more than the final charge's relaxation energy. Light's energies are vertical ones, between the level and that band's edge. They're given where they lie in the gap and both charges keep the carrier on the defect, and don't show that it glows. A width is at half height, for a Gaussian. It takes one vibration along the line for all those in the cell, and so is narrower than they would give wherever soft and stiff ones both take part. A cross-section is for direct capture by many phonons alone, into one final structure, and is the coefficient over √(3kT/m), with the density-of-states mass. It leaves out capture through excited or hydrogen-like states, other vibrations, Auger capture and light, so a real one can be far larger. The carrier is taken to be in its band, though many oxides trap holes by themselves. A host's atom between the sites, with an empty site beside it, has sometimes just swung aside by about 1 Å, with its bonds whole. A small v is a vacancy.", "notes_with_values_in_HSE06_unless_they_name_another_method": ["In this host HSE06 traps a hole with no defect, about 0.12 eV from its band's edge. So a defect binds one only by as much as its level is deeper than that.", "Some of these results are doubtful; see the notes after them."], "band_gap_eV": {"HSE06": 2.6, "DD-r²SCAN": 3.52, "HISS": 3.55, "r²SCAN": 1.67}, "level_above_valence_band_eV": {"HSE06": 0.18, "DD-r²SCAN": 0.72, "HISS": 0.66, "r²SCAN": -0.05}, "distance_between_the_minima_u½Å": {"HSE06": 3.23, "DD-r²SCAN": 3.83, "HISS": 4.26, "r²SCAN": 1.18}, "longest_move_of_an_atom_Å": {"HSE06": 0.2, "DD-r²SCAN": 0.26, "HISS": 0.28, "r²SCAN": 0.06}, "part_of_each_relaxation_energy_from_ions_beyond_the_cell_eV": 0.22, "states": [{"charge": 2, "net_spin_μB": 2, "structure_in_HSE06": "One Zn lies on a 6-fold site of In, with 6 O at 2.04 to 2.31 Å. One Zn lies 0.30 Å from a 6-fold site of In, with 4 O at 1.94 to 2.16 Å. Those two atoms are 3.73 Å apart. Of the host's other atoms, these have drawn together: O–O from 2.96 to 1.48 Å. Of the host's other atoms, these have drawn apart: In–O from 2.23 to 3.06 Å.", "relaxation_is_a_rough_one_from_an_extended_curve_in": "HSE06 and r²SCAN", "relaxation_energy_eV": {"HSE06": 0.59, "DD-r²SCAN": 0.76, "HISS": 0.85, "r²SCAN": 0.36}, "phonon_energy_meV": {"HSE06": 20, "DD-r²SCAN": 22, "HISS": 22, "r²SCAN": 30}, "Huang_Rhys_factor": {"HSE06": 22.0, "DD-r²SCAN": 28.0, "HISS": 32.0, "r²SCAN": 7.9}}, {"charge": 1, "net_spin_μB": 1, "structure_in_HSE06": "One Zn lies 0.30 Å from a 6-fold site of In, with 6 O at 2.05 to 2.34 Å. One Zn lies on a 6-fold site of In, with 4 O at 1.97 to 2.11 Å. Those two atoms are 3.44 Å apart. Of the host's other atoms, these have drawn together: O–O from 2.96 to 1.48 Å. Of the host's other atoms, these have drawn apart: In–O from 2.23 to 2.95 Å.", "relaxation_energy_eV": {"HSE06": 0.96, "DD-r²SCAN": 1.27, "HISS": 1.46, "r²SCAN": 0.4}, "phonon_energy_meV": {"HSE06": 27, "DD-r²SCAN": 28, "HISS": 28, "r²SCAN": 33}, "Huang_Rhys_factor": {"HSE06": 31.0, "DD-r²SCAN": 40.0, "HISS": 47.0, "r²SCAN": 8.7}}], "electron_capture": {"reaction": "Zn_In–Zn_In(+2) + e⁻ → Zn_In–Zn_In(+1)", "centre": "attractive", "energy_released_eV": {"HSE06": 2.43, "DD-r²SCAN": 2.8, "HISS": 2.88, "r²SCAN": 1.72}, "barrier_rests_on_an_extended_curve_in": "HSE06, DD-r²SCAN and HISS", "Marcus's_barrier_eV": {"HSE06": 0.88, "DD-r²SCAN": 0.78, "HISS": 0.64, "r²SCAN": 1.17}, "emitted_light_eV": {"HSE06": 1.47, "DD-r²SCAN": 1.53, "HISS": 1.42, "r²SCAN": 1.32}, "its_width_at_0_K_eV": {"HSE06": 0.43, "DD-r²SCAN": 0.45, "HISS": 0.47, "r²SCAN": 0.35}, "doubts_on_the_cross_section": "An attractive centre often captures much faster through its hydrogen-like states.", "direct_multiphonon_cross_section_at_300_K_cm²": {"HSE06": 7.9e-22, "DD-r²SCAN": 1e-21, "HISS": 1.3e-20}, "its_range_among_the_hybrids_in_decades": 1.2, "in_HSE06": {"coupling_eV_per_u½Å": 0.0049, "coupling_taken_at": "Zn_In–Zn_In(+2)", "Sommerfeld_factor_at_300_K": 14.0, "coefficient_at_300_K_cm³_per_s": 2e-14, "cross_section_cm²": {"150 K": 1.6e-23, "450 K": 1.4e-20}, "its_activation_energy_near_300_K_eV": 0.18}}, "hole_capture": {"reaction": "Zn_In–Zn_In(+1) + h⁺ → Zn_In–Zn_In(+2)", "centre": "repulsive", "energy_released_eV": {"HSE06": 0.18, "DD-r²SCAN": 0.72, "HISS": 0.66, "r²SCAN": -0.05}, "barrier_rests_on_an_extended_curve_in": "DD-r²SCAN and HISS", "barrier_on_the_curves_eV": {"DD-r²SCAN": 0.01, "HISS": 0.07}, "Marcus's_barrier_eV": {"HSE06": 0.12, "DD-r²SCAN": 0.02, "HISS": 0.05, "r²SCAN": 0.12}, "absorbed_light_that_frees_the_carrier_eV": {"HSE06": 1.14, "DD-r²SCAN": 1.99, "HISS": 2.13, "r²SCAN": 0.35}, "doubts_on_the_cross_section": "A point charge overstates the repulsion of so heavy or weakly screened a carrier.", "direct_multiphonon_cross_section_at_300_K_cm²": {"HSE06": 2.8e-22, "DD-r²SCAN": 1e-20, "HISS": 1.3e-21}, "its_range_among_the_hybrids_in_decades": 1.6, "in_HSE06": {"coupling_eV_per_u½Å": 0.0065, "coupling_taken_at": "Zn_In–Zn_In(+2)", "Sommerfeld_factor_at_300_K": 3.1e-06, "coefficient_at_300_K_cm³_per_s": 1.5e-15, "cross_section_cm²": {"150 K": 1.1e-24, "450 K": 3.8e-21}, "its_activation_energy_near_300_K_eV": 0.18}}, "agreement_between_methods": {"the_level_lies": {"in the gap's lower half": "HSE06, DD-r²SCAN and HISS", "outside the gap": "r²SCAN"}, "the_lower_barrier_on_the_curves_is": {"the hole's": "HSE06, DD-r²SCAN, HISS and r²SCAN"}, "the_electron's_capture_is": {"inverted": "HSE06, DD-r²SCAN, HISS and r²SCAN"}, "the_hole's_capture_is": {"not inverted": "HSE06, DD-r²SCAN, HISS and r²SCAN"}, "range_of_λ_among_the_hybrids_as_percent_of_its_mean": 39}, "atoms_in_HSE06": {"orbital_that_takes_the_carrier": "By Löwdin's projections at x = 0.5 and one k-point, which can make like atoms differ, it has 50% on O9 (mostly p), 9% on O6 (mostly p), 6% on O7 (mostly p) and 5% on O8 (mostly p), and 3% on the half of the atoms that is furthest from the defect.", "bonds_and_near_distances_that_change_most_Å_from_+2_to_+1": ["O9–Zn1 2.314 → 2.057", "O8–Zn1 2.151 → 2.340", "In1–O9 2.389 → 2.226", "O4–Zn1 2.042 → 2.145", "O9–Zn2 2.156 → 2.057", "O3–Zn2 2.009 → 2.106"], "columns": "atom | place at x = 0, in Å from the defect's middle | move to x = 1, in Å | moments at x = 0 and 1, in μB | Bader charges likewise", "nearest_atoms": ["Zn1 | -1.24 1.34 0.34 | 0.09 -0.11 0.05 | 0.03 0.00 | 1.39 1.38", "Zn2 | 1.24 -1.34 -0.34 | -0.06 0.13 0.15 | 0.02 0.01 | 1.34 1.34", "O1 | 2.44 -2.23 0.90 | 0.03 0.01 0.00 | 0.04 0.03 | -1.29 -1.30", "O2 | 2.40 -0.20 -1.40 | -0.02 0.01 0.02 | 0.00 0.00 | -1.30 -1.30", "O3 | 0.21 -2.42 -1.69 | 0.00 0.04 0.04 | 0.02 0.03 | -1.29 -1.29", "O4 | 0.12 2.76 0.90 | 0.04 0.09 0.01 | 0.03 0.00 | -1.28 -1.30", "O5 | -2.64 2.54 1.24 | 0.05 -0.05 -0.01 | 0.00 0.00 | -1.30 -1.30", "O6 | -2.43 -0.23 0.91 | -0.12 -0.07 0.03 | 0.08 0.00 | -1.26 -1.30", "O7 | -0.74 0.81 -1.60 | -0.08 0.07 0.01 | 0.03 0.00 | -0.71 -0.72", "O8 | -1.73 1.90 -1.68 | -0.07 0.07 -0.05 | 0.01 0.00 | -0.74 -0.75", "O9 | 0.32 -0.13 1.19 | -0.07 0.11 0.01 | 0.74 0.03 | -0.86 -1.29", "O10 | -0.38 -2.88 1.09 | 0.04 0.02 -0.01 | 0.75 0.76 | -0.84 -0.83", "In1 | 1.35 1.71 2.31 | -0.03 -0.09 -0.05 | 0.00 0.00 | 1.96 1.96", "O11 | -2.54 2.88 -4.17 | -0.01 0.01 -0.04 | 0.00 0.00 | -1.30 -1.31"]}, "curves_in_HSE06": {"columns": "x | Q in u½Å | the cell's energy in eV above its own minimum, of Zn_In–Zn_In(+2) | of Zn_In–Zn_In(+1). Brackets mark a point that the curve leaves out, as one charge's electrons are changing their state there or before it, and a dash one that wasn't obtained.", "points": ["-2.12 | -6.85 | 2.593 | –", "-1.57 | -5.07 | 1.402 | –", "-1.05 | -3.40 | 0.613 | –", "-0.57 | -1.83 | 0.171 | (1.472)", "0.00 | 0.00 | 0.000 | 0.741", "0.25 | 0.81 | 0.028 | 0.439", "0.50 | 1.61 | 0.103 | 0.205", "0.75 | 2.42 | 0.206 | 0.053", "1.00 | 3.23 | (0.310) | 0.000", "1.41 | 4.55 | (0.545) | 0.161", "1.78 | 5.74 | (1.050) | 0.626", "2.14 | 6.89 | – | 1.429", "2.49 | 8.03 | – | 2.636"]}, "host_crystal": {"primitive_cell_Å": ["5.0785 5.0785 5.0785", "5.0785 -5.0785 -5.0785", "-5.0785 5.0785 -5.0785"], "supercell_matrix": [[-1, 1, 0], [-1, -1, -2], [-1, -2, -1]], "nearest_image_Å": 14.4, "means_over_directions_in_r²SCAN": {"optical_permittivity": 4.31, "static_permittivity": 10.5, "mean_longitudinal_optical_phonon_meV": 70}, "masses_of_one_band_and_valley_in_HSE06": {"electron": {"density_of_states": 0.22, "harmonic_mean": 0.22}, "hole": {"density_of_states": 5.0, "harmonic_mean": 4.4}}}, "notes_on_the_results": {"notes_with_values_in_HSE06_unless_they_name_another_method": ["The search for starts, in HSE06 or r²SCAN, met a state well under its own lowest Zn_In–Zn_In(+2), at this charge or another, in which the host had rearranged further or another defect had formed. That state wasn't taken as a start.", "The search for starts, in HSE06 or r²SCAN, met a state well under its own lowest Zn_In–Zn_In(+1), at this charge or another, in which the host had rearranged further or another defect had formed. That state wasn't taken as a start.", "In DD-r²SCAN and HISS the carrier changes its orbital on the defect between the minima. The curves keep to one orbital, so barriers beyond that change are less sure.", "In r²SCAN an atom ended over 0.25 Å from its start, so the values are for another structure than HSE06's.", "In r²SCAN the level lies outside the gap, so one of the two charges would give up its carrier to a band.", "With no defect, this host traps two holes in HSE06 as an O–O bond, and this level is little deeper than that, if at all. "]}, "run_times": ["HSE06 relaxation and search for lower electronic states in our DFT code, 3 runs (160 atoms): 34 to 44 s each on one H100.", "HSE06 in our DFT code: both charges' relaxations, the points of both curves, and the searches for lower electronic states (160 atoms): 292 s on one H100.", "HSE06 relaxation of the perfect supercell, and band edges in the primitive cell, in our DFT code (160 atoms): 18 s on one H200.", "HSE06 electron–phonon couplings with the band edges in our DFT code (160 atoms): 293 s on one H100.", "DD-r²SCAN in our DFT code: both charges' relaxations, the points of both curves, and the searches for lower electronic states (160 atoms): 427 s on one H100.", "DD-r²SCAN relaxation of the perfect supercell, and band edges in the primitive cell, in our DFT code (160 atoms): 17 s on one H100.", "HISS in our DFT code: both charges' relaxations, the points of both curves, and the searches for lower electronic states (160 atoms): 433 s on one H100.", "HISS relaxation of the perfect supercell, and band edges in the primitive cell, in our DFT code (160 atoms): 38 s on one H200.", "r²SCAN in our DFT code: both charges' relaxations, the points of both curves, and the searches for lower electronic states (160 atoms): 2,068 s on 32 vCPUs (AMD EPYC 9755).", "r²SCAN relaxation of the perfect supercell, and band edges in the primitive cell, in our DFT code (160 atoms): 28 s on 32 vCPUs (AMD EPYC)."]}